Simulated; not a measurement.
{"formula": "CaY4Ag5", "space_group": "P4/mmm", "property": "surface energy and work function", "of": {"face": "(1 0 1)", "termination": "YAg, with YAg at 0.70 Å and CaAg at 1.41 Å beneath it as cut"}, "method": {"name": "r²SCAN on a slab", "program": "dft", "known_error": "In our r²SCAN tests, work functions were 0.2 eV too low on average and up to 0.7 (37 faces of 16 crystals), and five elements' mean surface energies within 21% of measurement; compounds' are untested."}, "notes": ["The surface stress is rough: in our test on one face of a metal, it went from 0.8 to 1.9 N/m with the mesh and the thickness.", "The cut breaks 23.6 Y–Ag (3.08 to 3.15 Å), 7.4 Ag–Ag (3.63 Å), 7.4 Y–Y (3.61 to 3.63 Å), 5.9 Ca–Ag (3.25 Å) and 1.5 Ca–Ca (3.63 Å) bonds per nm², for the two new faces together.", "The slab is bare and stoichiometric. A learned potential (PET-OMat) chose its cut and starting positions, from which r²SCAN relaxed it. A reconstruction may have been missed, and no other thickness was tried."], "structure": {"cell": {"a": 3.629, "c": 18.29}, "sites": [["Ca", "1a", 0, 0, 0], ["Y", "2g", 0, 0, 0.2023], ["Y", "2g", 0, 0, 0.4012], ["Ag", "1d", 0.5, 0.5, 0.5], ["Ag", "2h", 0.5, 0.5, 0.1089], ["Ag", "2h", 0.5, 0.5, 0.3012]], "relaxed_in": "r²SCAN", "starting_structure": "a calculated one from the Open Quantum Materials Database", "slab": {"atoms": 30, "thickness_A": 10.7, "surface_cell": {"a": 3.63, "b": 18.65, "gamma": 90.0}}}, "values": {"surface_energy_J_per_m2": 1.19, "work_function_eV": 3.41, "tensile_surface_stress_averaged_over_directions_N_per_m": 0.5, "outer_atoms_move_out_from_slab_middle_A": {"Ag": -0.08, "Y": -0.22}}, "ground_state": {"method": "r²SCAN", "program": "dft", "energy_above_hull_meV_per_atom": 6, "magnetic_order": "none"}, "run_times": {"this_property": ["The learned potential PET-OMat, first guess at the structure, which DFT may not use (10 atoms): 9 s on 4 vCPUs (Intel Xeon).", "The learned potential PET-OMat, screening and relaxations of candidate slabs, 3 runs (at most 112 atoms): from 19 s (1 face) to 2.1 min (15 faces) on 16 vCPUs (Intel Xeon), summing to 3.0 min.", "r²SCAN relaxation in a fixed cell, 5 runs (cell with vacuum): from 11 s (10 atoms, 100 k-points, 4 steps) to 2.1 min (30 atoms, 20 k-points, 4 steps) on 16 vCPUs, summing to 4.8 min.", "r²SCAN single point (10 atoms, 225 k-points, cell with vacuum): 51 s on 4 vCPUs (Intel Xeon).", "r²SCAN single point, 8 runs: from 10 s (10 atoms, 900 k-points) to 86 s (30 atoms, 45 k-points, cell with vacuum) on 16 vCPUs, summing to 5.3 min.", "Together these used 3.6 vCPU-hours.", "These runs were for 5 cuts of its faces together."]}}